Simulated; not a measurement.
{"film": "amorphous Sn–Zn oxide (Sn:Zn = 1:2)", "defect": "an oxygen vacancy", "series": "Oxygen vacancies in amorphous Sn–Zn oxide (Sn:Zn = 1:2), from site to site", "method": "Plane-wave PAW DFT in our DFT code, at the one k-point (¼, ¼, ¼) and at the film's own fixed lattice. r²SCAN found the structures, with the middle of a smooth cutoff at 330 eV in the searches and then at 540 eV. HSE06, DD-PBE0 and HISS are single points at those structures, at 510 eV. DD-PBE0 has 1/ε∞ = 0.269 of exact exchange, by the film's calculated ε∞, and HISS is a double range-separated hybrid. An even number of electrons was relaxed without spin, and then tested for a lower magnetic state in r²SCAN, but in the hybrids only at saddles with a narrow gap. \"HSE06, relaxed\" is no single point, but has each structure converged again in HSE06. At each charge DFT relaxed starting structures about the site, and for a full shell that stayed there a learned potential proposed more. The lowest form at the site was taken, which needn't be the lowest in the cell. Where hops were searched, it then settled, step by step, into any lower minimum that it reaches with its electrons kept, either over less than 0.2 eV or, if that minimum is no hop away, by a way no higher than its lowest hop. Values are for the settled form unless they say otherwise. A vacancy lies at that O site of the perfect film which is left over when all O are matched to those by the least movement, so it can move while trapped electrons stay on some of the same metals. An ionised one often settles at another site, and its main level then includes that move. Annealing, which wasn't done, would let an ionised one find lower sites and the glass close up further about it, and so raise its levels. Where no other start held two electrons, some moved metals or an O by 1 to 3 Å to make room for them, and how fast such a form arises is unknown. A formation energy has the Fermi level at the conduction edge, counts O from ½O₂ and H from ½H₂ at rest, and has Kumagai and Oba's correction for a charge's images. A level (q/q′) is the Fermi level at which those charges tie. Levels are counted from the same method's conduction edge in the perfect cell, with its atoms at rest, so a negative one is in the gap and a positive one in the band. That edge is at Γ, from a 2×2×2 mesh. Electrons that spread over more than a quarter of the atoms are the band's, and give no value. Atoms' shares and charges, lengths and harmonic wavenumbers are r²SCAN's. A free energy adds the ideal gas and three modes for each atom that comes or goes, and no other change in the film's vibrations or edges. To see whether the glass itself had relaxed, each full shell's form was undone, with any missing O put back in the best of up to 25 holes. A form one hop away wasn't, and may include such a gain. It's the end of one of the lowest few hops, and others may end lower. A metal counts as bonded to O and to H within 2.6 and 2.35 Å for Sn and 2.5 and 2.25 Å for Zn. A bond to O is broken or made if it passes that by 0.15 Å on both sides. Coordinates are in Å from the O, the vacant site, the H or the middle of two H.", "film's_making": "The film is modelled by 6 cubic and periodic cells of 154 atoms, with no surface and no hydrogen of their own. They're fully oxidised (Sn at +4, Zn at +2), so no cation dopes them, and they have no carriers. A learned potential cooled each from a melt, at 30 K/ps from 1,900 to 700 K, at no pressure. Its cations began mixed at random, and cells so small can't show whether they would separate. 1 more of this film's cells was dropped for beginning to crystallise. r²SCAN relaxed the cells to zero pressure, though a cube keeps a shear stress, mostly of 1 to 2 GPa, and aged them: it put a vacancy (neutral, and +2) or a proton at each O, or a hydride beside each metal atom, relaxed, undid that and relaxed again, and kept forms that were over 0.04 eV lower with no O–O or metal–metal bond. A wider search can still find lower ones. A sputtered or ALD film isn't made so, and its structure may differ.", "known_errors": "A random sample of defects was repeated, across some tens of amorphous oxides of In or Sn with various other cations. At the same structures, 34 r²SCAN levels differed in VASP by 0.03 eV, and 70 formation energies by 0.05 (root mean squares; 2 and 4% of the gap). From each method's conduction edge, 136 levels lay on average 0.53 eV higher in r²SCAN than in the RPA with G₀W₀'s edge, and 0.38 higher in HSE06 (20 and 14% of G₀W₀'s gap). DD-PBE0's and HISS's differed from the RPA's by 2 and 4% of it (root mean squares), though their gaps are 19 and 23% wider. None of those was a one-electron level, or that of a hydroxyl's own search. The following tests are of the same methods in amorphous In–Ga–Zn oxides, and not in this film. At 34 sites r²SCAN's search was repeated with twice the effort and another seed. Of their 60 forms, 49 kept their energy within 0.05 eV. Seven came out lower, by up to 0.4 eV (about 30% of r²SCAN's gap), and four higher, by up to 0.75. Forms in five compositions were relaxed again in cells eight times as large, in r²SCAN at the lower cutoff and with no new search. Some bare vacancies then gave their electrons to the band, and fell by 0.4 to 1.5 eV (30% of r²SCAN's gap or more), so the small cell can hold forms that a film wouldn't. They were all three neutral ones whose filled level lay within 0.3 eV of the conduction edge, three of 13 from there to 0.7, and seven of nine at +1 within 0.6, but none of 13 deeper forms. With electrons kept at the defect, 39 levels moved by 0.05 eV (root mean square; 4% of that gap), and 81 formation energies by 0.06, but 20 others, in which more than five atoms move over 0.5 Å, by 0.18 (15%). Where the ionised vacancy barely stays at its site, how far it settles depends on the search. ", "lab_check": "Nothing that this method gives for defects in this film has been checked against measurements. Against six measured amorphous oxides with Sn or Mg, HSE06's gaps were on average 31% too narrow, and HISS's and DD-PBE0's 12 and 15% off (root mean squares). What follows is of the same method in oxides of In, Ga and Zn alone. We found no measured thermodynamic level or formation energy of this defect in an amorphous film, so those and their trends with composition are unchecked. In crystalline ZnO, each method makes the vacancy deep, with no stable +1 charge, as is observed. Its filled level's depth there was 32% (1.0 eV) less than its absorption peak's energy in HSE06, which misses our bar of 0.8 eV, and 9 to 11% less in DD-PBE0 and HISS. With no bar set, 53 neutral vacancies' filled levels in amorphous InGaZnO₄ were compared with the mean optical depths of states in two sorts of transistor, which were put down to vacancies only by comparison with DFT. On average HSE06's were 17 and 31% too shallow, DD-PBE0's 36 and 13% too deep, and HISS's within 15%. HSE06's gap of amorphous InGaZnO₄ is 21% under measured ones, and DD-PBE0's and HISS's are 8 to 9% over.", "cell": {"atoms": "Sn22 Zn44 O88", "side_Å": 12.43, "film's_density_g/cm³": 5.98}, "site": "cell 3, site 153 (SnZn2), an O that was chosen at random, apart from its cell's others", "that_O_in_the_perfect_film": {"its_metals_(and_how_many_O_each_has)": "Zn at 1.91 Å (4 O), Zn at 1.91 Å (4 O), Sn at 2.00 Å (5 O)", "Bader_charge_e": -1.29, "electron's_potential_energy_over_the_mean_at_O_eV": 0.49, "atoms_within_3.5_Å_xyz": "O 0.00 0.00 0.00; Zn 0.43 -1.42 -1.19; Zn 1.47 0.52 1.10; Sn -1.63 1.17 0.02; O -1.40 1.36 2.03; O 2.51 1.40 -0.28; O -1.54 1.40 -2.01; O -2.87 -0.42 -0.05; O 2.81 -1.07 0.71; O -0.92 -1.63 -2.61; O 2.19 -1.07 -2.17; O 0.76 -3.23 -0.51; O 1.51 0.71 2.99"}, "cell's_gap_eV": {"r²SCAN": 1.36, "HSE06": 2.47, "DD-PBE0": 3.35, "HISS": 3.37, "HSE06, relaxed": 2.56}, "calculated_static_permittivity_in_the_correction": 14.5, "charges": [{"charge": "+2", "starting_structures": "23", "film's_change": {"furthest_move": "O by 1.04 Å", "move_over_0.5_Å": "3 O and 1 Zn", "bonds_broken": "1 Zn–O", "bonds_made": "4 Zn–O"}, "atoms_within_3.5_Å_xyz": "O -0.53 1.38 1.49; Zn 1.49 0.93 1.21; Sn -1.84 1.35 -0.03; Zn 0.64 -1.77 -1.50; O 2.06 1.25 -0.54; O -2.55 -0.49 0.08; O -1.39 1.51 -1.95; O 2.64 -1.00 0.68; O -0.92 -1.67 -2.58; O 2.21 -1.06 -2.29; O 0.78 -3.30 -0.44", "formation_energy_eV": {"r²SCAN": 3.05, "HSE06": 3.28, "DD-PBE0": 4.07, "HISS": 4.36, "HSE06, relaxed": 3.36}, "of_which_the_images'_correction_in_r²SCAN_eV": 0.48, "a_lower_form_one_hop_away": {"hop": "the vacancy moves", "barrier_in_r²SCAN_eV": 0.42, "formation_energy_eV": {"r²SCAN": 2.63, "HSE06": 2.87, "DD-PBE0": 3.66, "HISS": 3.91, "HSE06, relaxed": 2.96}}}, {"charge": "+1", "starting_structures": "6, of which 4 gave electrons to the conduction band", "trapped_electrons": {"of_the_highest_filled_level": "Sn with 4 O has 35% (and gains 0.66 e)"}, "film's_change": {"furthest_move": "Zn by 1.78 Å", "move_over_0.5_Å": "3 Zn, 4 O and 1 Sn", "bonds_broken": "2 Zn–O", "bonds_made": "7 Zn–O"}, "trapped_electrons'_Kohn–Sham_level_eV": {"r²SCAN": -1.02, "HSE06": -1.74, "DD-PBE0": -2.57, "HISS": -2.42, "HSE06, relaxed": -1.69}, "formation_energy_eV": {"r²SCAN": 3.71, "HSE06": 3.87, "DD-PBE0": 4.31, "HISS": 4.84, "HSE06, relaxed": 3.92}, "of_which_the_images'_correction_in_r²SCAN_eV": 0.14}, {"charge": "0", "starting_structures": "29, of which 4 gave electrons to the conduction band", "trapped_electrons": {"of_the_highest_filled_level": "Sn with 4 O has 35% (and gains 1.07 e)"}, "film's_change": {"furthest_move": "Zn by 1.80 Å", "move_over_0.5_Å": "3 Zn, 3 O and 1 Sn", "bonds_broken": "2 Zn–O", "bonds_made": "7 Zn–O"}, "atoms_within_3.5_Å_xyz": "Zn 1.35 0.79 1.14; O -0.58 1.55 1.32; O -1.89 -0.93 0.33; Zn -0.72 -2.05 -0.73; O 2.10 1.24 -0.50; Sn -2.41 1.20 0.28; O -1.76 0.99 -1.82; O 2.68 -0.98 0.77; O -0.97 -1.72 -2.62; O 2.27 -1.22 -2.13; O 0.65 -3.34 -0.42; O 1.52 0.69 3.03", "trapped_electrons'_Kohn–Sham_level_eV": {"r²SCAN": -0.65, "HSE06": -1.27, "DD-PBE0": -2.07, "HISS": -1.8, "HSE06, relaxed": -1.32}, "formation_energy_eV": {"r²SCAN": 3.33, "HSE06": 3.23, "DD-PBE0": 3.29, "HISS": 3.85, "HSE06, relaxed": 3.24}}], "level_(+2/0)_from_the_conduction_edge_eV": {"r²SCAN": 0.14, "HSE06": -0.03, "DD-PBE0": -0.39, "HISS": -0.25, "HSE06, relaxed": -0.06}, "that_level_with_the_lower_forms_one_hop_away_eV": {"r²SCAN": 0.35, "HSE06": 0.18, "DD-PBE0": -0.19, "HISS": -0.03, "HSE06, relaxed": 0.14}, "stable_charge_at_the_conduction_edge,_before_any_hop": {"r²SCAN": "+2", "HSE06": "0", "DD-PBE0": "0", "HISS": "0", "HSE06, relaxed": "0"}, "those_methods_agree_on_it": false, "levels_with_every_charge_at_the_chosen_site_eV": {"(+2/+1)": {"r²SCAN": 0.66, "HSE06": 0.6, "DD-PBE0": 0.25, "HISS": 0.48, "HSE06, relaxed": 0.56}, "(+1/0)": {"r²SCAN": -0.39, "HSE06": -0.65, "DD-PBE0": -1.02, "HISS": -0.99, "HSE06, relaxed": -0.69}}, "correlation_energy_U_there,_the_second_electron's_level_less_the_first's_eV": {"r²SCAN": -1.05, "HSE06": -1.25, "DD-PBE0": -1.27, "HISS": -1.46, "HSE06, relaxed": -1.25}, "notes": ["In HSE06 and relaxed HSE06, the other charge is the stable one after that hop."], "note_on_the_runs": "A run of rough relaxations has up to four, with the time of all and the steps of the longest.", "run_times": ["rough r²SCAN relaxations of a search, in our DFT code, 42 runs (153 to 154 atoms): 77 to 1,506 s each on 4 vCPUs (AMD EPYC, Intel Xeon).", "relaxations with a learned potential, and not DFT, 2 runs (153 atoms): 6 to 7 s each on one shared H100.", "r²SCAN relaxation and single point, in our DFT code, 4 runs (153 to 154 atoms): 145 to 713 s each on 8 vCPUs (AMD EPYC, Intel Xeon).", "single points in HSE06, DD-PBE0, HISS, with the search for lower states, in our DFT code, 4 runs (153 to 154 atoms): 54 to 143 s each on one H100.", "HSE06 relaxation and single point, in our DFT code, 4 runs (153 to 154 atoms): 27 to 55 s each on one H100.", "the molecule O₂ in each method, in our DFT code (2 atoms): 188 s on 8 vCPUs (Intel Xeon).", "r²SCAN force constants by finite differences, in our DFT code (154 atoms): 313 s on 8 vCPUs (AMD EPYC).", "single points in r²SCAN, HSE06, DD-PBE0, HISS, with the search for lower states, in our DFT code (154 atoms): 2,688 s on 32 vCPUs (Intel Xeon).", "single points in HSE06, with the search for lower states, in our DFT code (154 atoms): 1,592 s on 32 vCPUs (Intel Xeon)."]}